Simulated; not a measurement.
{"formula": "Ta3Si2", "space_group": "P4/mbm", "property": "surface energy and work function", "of": {"face": "(1 0 0)", "termination": "half a plane of Ta, with Si at 0.86 Å beneath it as cut"}, "method": {"name": "r²SCAN on a slab", "program": "dft", "known_error": "In our r²SCAN tests, work functions were 0.2 eV too low on average and up to 0.7 (37 faces of 16 crystals), and five elements' mean surface energies within 21% of measurement; compounds' are untested."}, "notes": ["The surface stress is rough: in our test on one face of a metal, it went from 0.8 to 1.9 N/m with the mesh and the thickness.", "The cut leaves half of one plane on each side, and a face that ends in a whole plane can have very different values.", "The cut breaks 29.9 Ta–Ta (3.03 to 3.50 Å), 25.7 Ta–Si (2.63 to 2.67 Å) and 4.3 Si–Si (2.42 Å) bonds per nm², for the two new faces together.", "The slab is bare and stoichiometric. A learned potential (PET-OMat) chose its cut and starting positions, from which r²SCAN relaxed it. A reconstruction may have been missed, and no other thickness was tried.", "The values leave out spin–orbit coupling."], "values": {"surface_energy_J_per_m2": 2.52, "work_function_eV": 3.92, "tensile_surface_stress_averaged_over_directions_N_per_m": 2.7, "outer_atoms_move_out_from_slab_middle_A": {"Ta": -0.21}}, "structure": {"cell": {"a": 6.68, "c": 3.5}, "sites": [["Ta", "2a", 0, 0, 0], ["Ta", "4h", 0.1707, 0.6707, 0.5], ["Si", "4g", 0.372, 0.872, 0]], "relaxed_in": "r²SCAN", "starting_structure": "a calculated one from the Open Quantum Materials Database", "slab": {"atoms": 40, "thickness_A": 13.4, "surface_cell": {"a": 3.5, "b": 13.36, "gamma": 90.0}}}, "ground_state": {"method": "r²SCAN", "program": "dft", "energy_above_hull_meV_per_atom": 44, "magnetic_order": "none"}, "notes_on_the_results": {"notes": ["Another cut of this face gives 2.53 J/m², as the mean of its two sides."]}, "run_times": {"this_property": ["The learned potential PET-OMat, first guess at the structure, which DFT may not use (10 atoms): 9 s on 4 vCPUs (Intel Xeon).", "The learned potential PET-OMat, screening and relaxations of candidate slabs, 4 runs (at most 112 atoms): from 34 s (1 face) to 3.2 min (11 faces) on 16 vCPUs (AMD EPYC), summing to 5.7 min.", "r²SCAN relaxation in a fixed cell, 5 runs (cell with vacuum): from 29 s (20 atoms, 66 k-points, 5 steps) to 56 s (50 atoms, 24 k-points, 5 steps) on 16 vCPUs (AMD EPYC), summing to 3.2 min.", "r²SCAN single point, 8 runs: from 10 s (10 atoms, 1,440 k-points) to 58 s (40 atoms, 80 k-points, cell with vacuum) on 16 vCPUs (AMD EPYC), summing to 4.2 min.", "r²SCAN single point (10 atoms, 1,458 k-points): 2.7 min on 4 vCPUs (AMD EPYC 7R43).", "Together these used 3.7 vCPU-hours.", "These runs were for 5 cuts of its faces together."]}}